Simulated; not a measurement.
{"fragment": "CHCHCH", "formula": "C3H3", "face": "IrAl(110)", "about": "Part of a network of reactions for the thermal atomic layer deposition of IrAl on itself. The slab was cut from the crystal at rev-vdW-DF2's lattice (a = 3.006 Å), and is 6.5 Å thick, with its lowest 50% of atoms held and Al and Ir outermost. In rev-vdW-DF2 it had the lowest surface energy, by only 1 to 3%, of 8 endings of 5 low-index faces that aren't polar, each in its smallest cell, at chemical potentials midway between those of the film's equilibria with its two neighbouring solids. In rev-vdW-DF2's tests of this slab with Cl, CO and an adatom, a finer k-mesh than the energies' moved an energy of adsorption by up to 0.04 eV (2.2%), a wider cell (where the site was the same) by 0.02 eV (1.0%), and more held layers by 0.08 eV (4.1%), where the percentages are of those energies' mean size.", "method": "Plane-wave PAW DFT. rev-vdW-DF2 made the structures and vibrations, from starts that learned potentials proposed, and r²SCAN+rVV10, optB88-vdW and RPBE are single points on those structures. optB88-vdW is close kin to rev-vdW-DF2, so their agreement shows little, and RPBE has no dispersion, so it binds large fragments too weakly. A star marks what is adsorbed. Each fragment is alone in its cell on a clean face, where a film that grows is crowded and rough. Energies are electronic, with no zero-point energy unless they say so. The slab is Al32Ir32, with its lowest 32 atoms held, in a cell of 1.02 nm² by 22.5 Å, with a dipole correction. Its k-mesh is 2×2 shifted for structures and 3×3 for energies, which are extrapolated from a Gaussian smearing of 0.2 eV. Each energy had a search for lower electronic states. rev-vdW-DF2's also tested for a magnet, and the other methods have spin only where it found one. Free molecules and solids were relaxed in rev-vdW-DF2 too, in cells and meshes of their own, and each method has one cutoff for them and the slab. Atoms count as bonded within 1.22 times the sum of their covalent radii plus 0.1 Å, and hollows of different stacking aren't told apart. Wavenumbers are with the slab held still, so by the reduced mass the stretch of a bond to one of its atoms is too low, by up to about half where that atom is much the lighter.", "search": "The learned potential PET-MAD relaxed 112 starts, which were made by docking it at random sites. It then tried 64 changes to the lowest. Another learned potential relaxed 144 more starts. DFT relaxed 5 of the proposed structures.", "known_errors": ["Against 9 binding energies of H, O and small molecules on Ru, Rh and Ir, derived from measurements, the mean absolute error was 0.33 eV (29% of the mean size) in rev-vdW-DF2, 0.49 (43%) in r²SCAN+rVV10, 0.33 (29%) in optB88-vdW and 0.29 (25%) in RPBE. In rev-vdW-DF2, all of them were too strong. RPBE's error is mostly that of NH₃ and two alkanes, which it binds too weakly or not at all. In rev-vdW-DF2, 7 differences between them of over 0.2 eV (0.61 on average) were 25% off, and 100% had the right sign. So rev-vdW-DF2 missed our pass mark (0.2 eV and 25%, with differences under 50% off and 85% right in sign). Trends between faces are barely tested. No measured case had a halogen, a precursor or a large ligand, or was on Mo or a compound.", "A random 75 early fragments were searched again, about three times as hard and from another seed. In rev-vdW-DF2 that found a state over 0.1 eV lower (3% of a mean formation energy) in 6 of them, by at most 0.8 eV. The larger ones among them had had about 50 to 65 starts on PET-MAD, where later ones have 112."], "first_starts_that_became_something_else_on_PET-MAD": {"CHCCH* + H*": 7, "cyclo[CHCHCH]*": 4}, "formation_energy_eV": {"reaction": "3 CH4(g) → CHCHCH* + 4.5 H2(g)", "rev-vdW-DF2": 3.0, "r²SCAN+rVV10": 3.29, "optB88-vdW": 3.02, "RPBE": 3.89, "range": "0.89 eV, 27% of their mean size (0.29 eV without RPBE)", "signs": "agree"}, "in_rev-vdW-DF2": {"bonded": "C to 1 Ir (×2)", "bonds_to_the_slab_Å": {"C1–Ir(s)": [2.0], "C5–Ir(s)": [2.0]}, "own_bonds_Å": {"C1–H2": 1.1, "C1–C3": 1.4, "C3–H4": 1.1, "C3–C5": 1.4, "C5–H6": 1.1}, "bader_charge_e": -0.37, "bader_charges_e": {"C1": -0.2, "H2": 0.03, "C3": -0.04, "H4": 0.02, "C5": -0.2, "H6": 0.03}, "work_function_eV": {"clean": 5.22, "with_it": 4.82}, "d_band_centre_of_the_bonded_atoms_when_clean_eV": -1.69, "largest_move_of_a_slab_atom_Å": 0.15, "wavenumbers_cm-1": "70 170 206 411 475 554 675 722 882 929 1060 1136 1220 1326 1411 2989 3006 3020", "poses_and_their_eV_above_it_on_the_structures_mesh": [["C to 1 Ir (×2)", 0.0], ["C to 1 Al and 1 Ir (×2)", 0.45], ["C to 1 Al and 1 Ir; C to 1 Ir; C to 1 Al and 2 Ir", 0.56]], "structure_Å": "C1 0.00 0.00 1.88; H2 -0.51 -0.72 2.54; C3 0.71 1.01 2.54; H4 0.71 1.01 3.64; C5 1.43 2.01 1.88; H6 1.94 2.74 2.54; Ir(s) -0.14 -0.21 -0.10; Ir(s) 1.58 2.22 -0.10"}, "run_times": ["a search for a fragment's poses with the learned potential PET-MAD (70 atoms): 610 s on 16 vCPUs (Intel Xeon).", "relaxations with a learned potential, and not DFT (70 atoms): 15 s on one shared H100.", "rev-vdW-DF2 relaxation of a slab, 6 runs (64 to 70 atoms): 18 to 79 s each on 16 vCPUs (AMD EPYC).", "rev-vdW-DF2 single point on a slab, with a search for lower electronic states, 3 runs (64 to 70 atoms): 18 to 173 s each on 16 vCPUs (AMD EPYC).", "r²SCAN+rVV10 single point on a slab, with a search for lower electronic states, 2 runs (64 to 70 atoms): 67 to 87 s each on 16 vCPUs (AMD EPYC).", "optB88-vdW single point on a slab, with a search for lower electronic states, 2 runs (64 to 70 atoms): 24 to 44 s each on 16 vCPUs (AMD EPYC, Intel Xeon).", "RPBE single point on a slab, with a search for lower electronic states, 2 runs (64 to 70 atoms): 18 to 36 s each on 16 vCPUs (AMD EPYC, Intel Xeon).", "rev-vdW-DF2 force constants of an adsorbate by finite differences in the DFT code (70 atoms): 671 s on 16 vCPUs (AMD EPYC)."]}